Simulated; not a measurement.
{"formula": "Ni2Si", "space_group": "P6_3/mmc", "property": "lattice thermal conductivity", "of": {"temperature_K": 300}, "method": {"name": "harmonic phonons by finite displacements in r²SCAN", "program": "Our DFT code for the forces and phonopy 4.13 for the interpolation, with our own scripts for the force constants and sums", "known_error": "In our tests of r²SCAN, 11 of 136 crystals with a measured structure had an imaginary mode, and in 7 crystals whose lowest mode was at 20i to 73i cm⁻¹, VASP's lay within 9 cm⁻¹ of it."}, "notes": ["The electrons are smeared by 0.15 eV, which weakens any anomaly that comes from the Fermi surface.", "In a metal an imaginary mode can depend on the functional: in our test on a compound without moments, one of about 70i cm⁻¹ in r²SCAN was a real 75 in PBEsol.", "The k-points can move a metal's low modes far: in our tests a denser mesh raised one by half in one metal, and made a large imaginary one real in another.", "The remaining notes are on the crystal's structure and ground state.", "A real form can lie above another if it is made at high pressure or temperature. DFT can also misrank two forms, as r²SCAN puts rutile above anatase, and hcp Co above bcc."], "caution": "Some of these results are doubtful; see the notes after them.", "values": {"conductivity_W_per_m_K": null}, "structure": {"cell": {"a": 3.87, "c": 4.926}, "sites": [["Ni", "2a", 0, 0, 0], ["Ni", "2c", "1/3", "2/3", 0.25], ["Si", "2d", "1/3", "2/3", 0.75]], "relaxed_in": "r²SCAN", "starting_structure": "a calculated one from the Materials Project"}, "ground_state": {"method": "r²SCAN", "program": "our DFT code", "energy_above_hull_meV_per_atom": 50, "magnetic_order": "none"}, "notes_on_the_results": {"notes": ["No conductivity was calculated, since the Boltzmann equation needs every phonon to be real.", "The imaginary modes weren't calculated again with more k-points, although too few can make one where the bands are steep.", "There are imaginary modes at 1 of the 4 wavevectors that were calculated. The lowest calculated mode is 71i cm⁻¹ at M. It has 86% of its kinetic energy on Ni and 14% on Si. Ni moves furthest. So the crystal, as calculated, would distort at 0 K, unless zero-point motion prevents it. Heat can make such a structure stable, which harmonic phonons can't show.", "The remaining notes are on the crystal's structure and ground state.", "The crystal lies 50 meV per atom above another structure of this formula, a measured one (COD 2310985) in space group Pnma."]}, "run_times": {"this_property": ["Our DFT code, r²SCAN single point (6 atoms, 1,920 k-points): 19 s on 4 vCPUs (AMD EPYC).", "Our DFT code, r²SCAN single point, 15 runs: from 21 s (6 atoms, 1,920 k-points) to 1.7 min (12 atoms, 960 k-points) on 16 vCPUs, summing to 10 min.", "phonopy, phonon spectrum and thermal properties from given force constants (6 atoms): 1 s on 4 vCPUs (AMD EPYC).", "phonopy, phonon density of states from given force constants (6 atoms): 1 s on 4 vCPUs (AMD EPYC).", "Together these used 2.7 vCPU-hours."]}}